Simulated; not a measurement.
{"formula": "SbAs", "space_group": "R3m", "property": "relaxed structure and ground state", "method": {"name": "vdW-DF2", "program": "VASP 6.6.1", "in_general": "The crystal is relaxed with density functional theory in VASP, a plane-wave PAW code, using vdW-DF2, a nonlocal van der Waals functional, with spin. DFT starts from a learned potential's guess (PET-MAD or PET-OMat) where that lies near the starting structure, and from the starting structure too where the guess goes far. A few collinear magnetic orders are tried wherever a moment survives, and the relaxation keeps the starting symmetry unless such an order lowers it. All this is at 0 K, for perfectly ordered crystals, without zero-point energy, spin–orbit coupling or a Hubbard U. VASP gives the energies, forces and stresses, and our own optimiser moves the atoms and the cell, with the stress corrected for the finite cutoff.", "caveats": ["SbAs is usually described with Sb and As sharing the one site of arsenic's structure. This is an ordered model of it, in R3m."]}, "structure": {"cell": {"a": 4.163, "c": 13.174}, "sites": [["Sb", "3a", 0, 0, 0.232], ["As", "3a", 0, 0, 0.7889]], "relaxed_in": "vdW-DF2", "starting_structure": "a guess, made by ordering Sb and As on the sites of arsenic's structure, in the cell of an entry of the Crystallography Open Database", "before_relaxation": {"space_group": "R3m", "cell": {"a": 4.025, "c": 10.837}, "sites": [["Sb", "3a", 0, 0, 0.232], ["As", "3a", 0, 0, 0.768]]}}, "values": {"volume_Å3_per_atom": 32.95, "density_g_per_cm3": 4.96, "formation_energy_eV_per_atom": -0.004, "band_gap_eV": 0.0, "magnetic_order": "none"}, "notes_on_the_results": {"notes": ["Relaxed SbAs: space group R3m, 2 atoms in the primitive cell, 32.95 Å³ per atom, 4.96 g/cm³", "Neighbours: Sb has 3 As at 2.80 Å [SbAs₃ trigonal pyramid]. As has 3 Sb at 2.80 Å.", "The strongest bonds, judged by their lengths, form layers, and the shortest contact between those is Sb–As at 3.80 Å.", "Formation energy: −0.004 eV per atom, from rhombohedral Sb (space group R-3m) and grey As (space group R-3m).", "Magnetism: no moments survive from a start with parallel spins.", "Band gap (vdW-DF2): none, as the valence and conduction bands overlap, by at least 0.36 eV. The density of states at the Fermi level, averaged over about 0.1 eV, is 0.14 per eV per atom."]}, "run_times": {"this_calculation": ["The learned potential PET-MAD, first guess at the structure, which DFT may not use (2 atoms): 29 s on 4 vCPUs (AMD EPYC).", "VASP, vdW-DF2 single point, 2 runs (2 atoms): 21 s (108 k-points, spin-polarised, light settings) and 67 s (800 k-points) on 16 vCPUs.", "The learned potential PET-OMat, finite-difference Hessian to precondition DFT's relaxation, 3 runs (2 atoms): 8 to 11 s each on 4 vCPUs, summing to 28 s.", "VASP, vdW-DF2 relaxation, 3 runs (2 atoms): from 2.1 min (196 k-points, 9 steps) to 7.2 min (2,000 k-points, 4 steps) on 16 vCPUs, summing to 12 min.", "VASP, vdW-DF2 single point with band energies (2 atoms, 675 k-points, bands at 839 k-points): 1.7 min on 16 vCPUs (AMD EPYC).", "Together these used 4.2 vCPU-hours."]}}